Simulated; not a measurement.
{"defect": "a vacancy of N", "passivant": "H", "place": "1.5 Å into the GaN from interface 1, the Ga face, (0001), of GaN under Al₂SiO₅", "stack": "Al₂SiO₅ on GaN(0001)", "series": ["the passivants of one N vacancy (at N122, a vacancy of N) in a stack of Al₂SiO₅ on GaN(0001), by the passivant"], "model": "The clean cell has 275 atoms and is 11.5 × 11.5 Å in the plane. It repeats 13 Å of GaN and 11 Å of amorphous Al₂SiO₅, with no vacuum. The cell is a periodic stack of 13 Å of GaN(0001), at its own r²SCAN lattice in the plane, and 11 Å of amorphous Al₂SiO₅, of about 2.8 g/cm³. The channel's two faces have 14 Ga–O, 7 N–Al, 5 N–Si, 3 N–H and 1 Ga–H bonds. The film has just enough oxygen to close every shell. The learned potentials NEP89 and PET-MAD melted the film and cooled it over about 110 ps, with restraints that kept the faces' chosen bonds, the layers and a small dipole, and kept it from crystallising. It was chosen from several such quenches for a clean gap and a weak field in the channel, in r²SCAN. r²SCAN made and undid 12 defects in it, to let it settle, and relaxed its atoms and its period. A real interface has many local structures, and this is only one model.", "method": "Plane-wave PAW DFT in our DFT code, with waves that fade out about a cutoff of 510 eV and end at 561, the one k-point (¼, ¼, ¼) and 0.01 eV of Gaussian smearing. The meta-GGA r²SCAN and the screened hybrid HSE06 each relaxed all the atoms, at a fixed lattice. The learned potential PET-MAD, which knows no charge, relaxed 86 starts of the bare defect and 48 with the passivant, and proposed their forms. Rough neutral single points, and then the relaxed states' orbitals, suggested which charges could be stable with the Fermi level between about -0.8 and 4.8 eV on HSE06's scale below. No charge past ±4 was tried, nor past ±2 in a cell that differs from the clean one only by an O atom or an added H. r²SCAN relaxed the likeliest forms, and any that were built by rule, with the charge +3, +2, +1, 0, −1, −2, −3 or −4 when bare and +4, +3, +2, +1, 0, −1, −2, −3 or −4 with the passivant. In each charge that the bare defect or the passivated one held, it also relaxed any new form among the lowest two that another learned potential found from those forms and 32 or more distortions. For the bare and the passivated defect that search had two rounds, whose starts and forms are counted together, repeats included. The second had more and other distortions, and handed up to twice as many forms to r²SCAN. Since the first binding energies suggested that the two cells had settled differently, each was then also started from the other's stable states, with the passivant taken out or put in as ions. In the end, in the model of the images, one Gaussian and its dipole were replaced, unless that gave a lower energy, by three Gaussian charges of either sign, at the defect's centre and 4 Å above and below it, which add up to its own and are fitted to the far atoms' potential. The forms were then ranked again. HSE06 relaxed the lowest of them, and further starts. Each charge's lowest state was then solved again with a free spin and a search for lower electronic states. A charge counts only if it stays at the defect, and its periodic images are removed by this study's own solution of Komsa and Pasquarello's model for layered dielectrics. The single points are only of the charges that HSE06 holds. So small a cell can't show a shallow level. A layer's band edges are calculated apart, in the same functional on a k-mesh, and lined up by the potential at its inner atoms. They are the bulk material's, and lack a thin layer's confinement, though a monolayer's are those of the lone sheet. A crystal's have r²SCAN's shift from spin–orbit coupling, which nothing else has, and a glass's lie in the tails of its bands. No energy has vibrations or temperature.", "known_errors": "Against 10 measured activation energies of H₂'s reaction with dangling bonds and of the H's loss, with zero-point terms, HSE06 was 0.35 eV off on average (16% of their size). That missed our marks, but beat predicting no change between like cases. The others' mean misses were: HISS 0.36 eV (17%), r²SCAN 0.39 eV (18%). At the Si and Ge of a channel, its barriers counted from H₂ in the gas were on average 0.33 eV too low (21%), and its energies to free an H atom 0.48 eV too high (18%). Some of the measured barriers count from H₂ dissolved in the oxide, which could move that first error by 0.1 eV (6%) either way. Those are all in Si, SiGe, SiC or SiO₂, and no other material's, passivant's or step's energy was checked. r²SCAN's anharmonic X–H stretches were on average 2.6% from 12 measured ones, some of them on free surfaces. That failed our check, as it did no better between like cases than predicting no change. Against 10 measured levels of dangling bonds at Si and SiC under SiO₂, HSE06 was 0.58 eV off on average (28% of the gap). That failed our check, as it did no better between like cases than predicting no change. On Si its +1/0 levels were on average 0.31 eV too low (28%), and its 0/−1 levels 0.13 eV too high (12%). On SiC those of a C adatom over a second-layer C, which may not be the measured centre, were 2.01 eV too high (62%). On the hollow site, which was tried afterwards, its +1/0 level was 0.43 eV too low (13%), and its 0/−1 level 0.92 eV too high (28%). Against 46 measured levels of main-group defects in bulk crystals, placed in the middle of such stacks' channels, HSE06 gave a value for 43, and was 0.13 eV off on average (7% of the gap). That missed our marks, but beat predicting no change between like cases. Against 24 measured levels of transition metals placed likewise, HSE06 was 0.18 eV off on average (13% of the gap). That passed our check. Against 9 measured levels in insulators, which are less surely assigned, HSE06 gave a value for 7, and was 0.54 eV off on average (8% of the insulator's calculated gap), mostly too low. That missed our marks, but beat predicting no change between like cases. Against 36 measured valence offsets at insulators, HSE06 was 0.73 eV off on average (36% of their size), mostly too low. That missed our marks, but beat predicting no change between like cases. HSE06's isotropic hyperfine couplings were a median of 22% from 9 measured ones. That missed our marks, but beat predicting no change between like cases. A 4×4 k-mesh moved r²SCAN's formation energies of seven defects by up to 0.03 eV (about 1%) in a stack on Si that is 12 Å wide, and a Si vacancy's by 0.18 eV (about 5%) in one of 11 Å. The search for forms had one round unless the method says two, and it can miss a lower one, above all in a glass. After one round, a harder search put some charge over 0.1 eV lower in r²SCAN in 18 of 70 random defects, by 0.55 eV on average (19% of those formation energies) and up to 1.3. After two, a third round did so in 8 of 50 others, by 0.47 eV on average (23% of those formation energies) and up to 1.0. A state with fewer than two unpaired electrons had our DFT code's light search for lower electronic states, and its standard one lowered none of 180 such states. In 139 defects, VASP's r²SCAN levels on the same structures differed by 0.02 eV on average (0.8% of the first layer's HSE06 gap). In 73 cases drawn at random, a wider search from another seed found a passivated form over 0.1 eV lower in r²SCAN for 21, by up to 3.44 eV (74% of its binding energy). In 69 cases, VASP's r²SCAN binding energy on the same structures differed by 0.03 eV on average (0.5%).", "notes": ["In HSE06's charge +4 the passivant has left the vacancy's neighbours, and bonds only to O162. The stack's own O152 lies within 1.2 Å of the vacant site, so that charge's energies and levels aren't those of an open vacancy.", "In HSE06's charge +3 the passivant has left the vacancy's neighbours, and bonds only to O162 and O158. The stack's own O155 lies within 1.2 Å of the vacant site, so that charge's energies and levels aren't those of an open vacancy.", "In HSE06's charge +2 the passivant has left the vacancy's neighbours, and bonds only to O158 and O162. The stack's own O155 lies within 1.2 Å of the vacant site, so that charge's energies and levels aren't those of an open vacancy.", "In HSE06's charge +1 the passivant has left the vacancy's neighbours, and bonds only to N125. That charge's energies and levels are those of the open vacancy with the passivant beside it.", "In HSE06's charge 0 the passivant has left the vacancy's neighbours, and bonds only to N125. That charge's energies and levels are those of the open vacancy with the passivant beside it.", "The lone interstitial: In HSE06's charge +1 it brings the new bonds Ga55–H276 and N70–H276. In HSE06's charge −1 it brings the new bonds Ga46–H276, Ga55–H276 and Ga60–H276.", "At a level outside the gap of GaN, one of the two charges would in time give its carrier to those bands. It stays at the defect here, since this thin cell's gap is wider or its own atoms hold it.", "Bare: In HSE06's charge +3, +2 and +1 a neighbouring O has moved into the vacant site and left its own, which makes another defect. So a level between such a charge and another joins two different defects.", "Bare: In HSE06 these atoms have left their sites in the clean stack, by up to 2.6 Å: in charge +3, O217; in charge +2, O158 and O217. The energies and levels of such a charge include that rearrangement.", "Bare: In HSE06's charge +2 the stack has rebonded well beyond the defect, and an atom over 5 Å away has moved by over 1 Å. Its energy and levels include that rearrangement.", "With the passivant: In HSE06 these atoms have left their sites in the clean stack, by up to 3.3 Å: in charge +4, O217; in charge +3 and +2, O155; in charge −1 and −2, H276. The energies and levels of such a charge include that rearrangement.", "With the passivant: In charge +1 and 0 the atoms ended in different forms in HSE06 and r²SCAN, so part of their difference is one of structure.", "With the passivant: In HSE06's charge +2 the stack has rebonded well beyond the defect, and an atom over 5 Å away has moved by over 1 Å. Its energy and levels include that rearrangement.", "With the passivant: In charge +4 it lies 1.2 Å into the amorphous Al₂SiO₅ from interface 1, the Ga face, (0001), of GaN under Al₂SiO₅.", "With the passivant: In charge +3 it lies 0.9 Å into the amorphous Al₂SiO₅ from interface 1, the Ga face, (0001), of GaN under Al₂SiO₅.", "With the passivant: In charge +2 it lies 1.0 Å into the amorphous Al₂SiO₅ from interface 1, the Ga face, (0001), of GaN under Al₂SiO₅.", "With the passivant: In charge −1 it lies 0.4 Å into the GaN from interface 1, the Ga face, (0001), of GaN under Al₂SiO₅.", "With the passivant: In charge −2 it lies 0.1 Å into the GaN from interface 1, the Ga face, (0001), of GaN under Al₂SiO₅.", "Bare: In a separate study, in a cell of twice the area, charge −2 didn't stay at the defect or gave no result, so it may be bound only by the small cell."], "conventions": "Edges, levels and orbitals count from each functional's own valence edge of GaN, where that layer comes nearest to the bare defect, though a lone interstitial inside that layer counts from the edge at its own place. A built-in field makes that edge vary with depth, which moves any energy that changes the charge. A binding energy is what it takes to remove the passivant, and a reaction energy is negative where passivation gives energy off. An energy at an edge or at mid-gap has the Fermi level there in GaN, and each defect in its lowest held charge. Atoms keep their numbers in the clean stack, added ones follow those, and z runs across the layers. Each near atom is at its periodic image nearest the defect, so a bond may cross the cell's edge. An IAO charge is an atom's charge in our DFT code's intrinsic atomic orbitals.", "band_edges_eV": {"HSE06": {"GaN": {"valence": 0.0, "conduction": 3.21}, "amorphous Al₂SiO₅": {"valence": -0.78, "conduction": 4.93}}, "HISS": {"GaN": {"valence": 0.0, "conduction": 4.06}, "amorphous Al₂SiO₅": {"valence": -1.03, "conduction": 5.73}}, "TASK": {"GaN": {"valence": 0.0, "conduction": 3.11}, "amorphous Al₂SiO₅": {"valence": -0.62, "conduction": 5.9}}, "r²SCAN": {"GaN": {"valence": 0.0, "conduction": 2.36}, "amorphous Al₂SiO₅": {"valence": -0.51, "conduction": 4.11}}, "G₀W₀ from HSE06, in the bulk crystal, on HSE06's scale, with no like correction to the defect's levels": {"known_error": "G₀W₀'s edges aren't shown to be better than the hybrids'. It has no vertex terms or vibrations, its gap of Si is 1.41 eV, or 26% over the 1.12 measured at room temperature, and a start from r²SCAN made seven crystals' gaps 6 to 15% narrower.", "GaN": {"valence": -0.8, "conduction": 3.11}}}, "binding_energy_eV": {"against a free H atom": {"with both in charge +3": {"HSE06": 1.33, "HISS": 1.18, "r²SCAN": 1.45}, "with both in charge +2": {"HSE06": 2.88, "HISS": 2.77, "r²SCAN": 2.86}, "with both in charge +1": {"HSE06": 1.24, "HISS": 1.29, "r²SCAN": 1.13}, "with both in charge 0": {"HSE06": 2.76, "HISS": 2.92, "r²SCAN": 2.79}, "with both in charge −1": {"HSE06": 1.88, "HISS": 1.95, "r²SCAN": 2.03}, "with both in charge −2": {"HSE06": 2.39, "HISS": 2.74}, "at the valence edge": {"HSE06": 3.66, "HISS": 4.1, "r²SCAN": 3.08}, "at mid-gap": {"HSE06": 2.06, "HISS": 2.07, "r²SCAN": 2.23}, "at the conduction edge": {"HSE06": 2.32, "HISS": 2.12, "r²SCAN": 2.46}}, "against interstitial H, as found at one place 5.1 Å into the GaN": {"at mid-gap, where HSE06 gives that the charge +1": {"r²SCAN": 1.02}, "at the conduction edge, where HSE06 gives that the charge −1": {"HSE06": 1.74, "r²SCAN": 2.04}}}, "reaction_energy_at_mid-gap_eV": {"exchanging atoms with H₂ molecules": {"HSE06": 0.21, "HISS": 0.19, "r²SCAN": 0.1}}, "effect on the gap of GaN": {"bare, it has a deep level in the gap; with the passivant, it has a deep level in the gap, but in charge +4, +2 and 0 the passivant has left the vacancy": ["HSE06", "HISS", "TASK", "r²SCAN"]}, "lowest_held_charges_as_the_Fermi_level_rises_through_that_gap": {"bare": {"HSE06": ["+3", "+1", "−1"], "HISS": ["+3", "+1", "−1"], "TASK": ["+3", "+1", "−1"], "r²SCAN": ["+3", "+1"]}, "passivated": {"HSE06": ["+4", "+2", "0"], "HISS": ["+4", "+2", "0"], "TASK": ["+4", "+2", "0", "−1"], "r²SCAN": ["+4", "+2", "0"]}}, "charge_transition_levels_eV": {"bare": {"+3/+2, which are never the lowest together in HSE06": {"HSE06": 2.47, "HISS": 2.93, "TASK": 1.97, "r²SCAN": 1.81}, "+3/+1": {"HSE06": 2.12, "HISS": 2.6, "TASK": 1.85, "r²SCAN": 1.52}, "+2/+1, which are never the lowest together in HSE06": {"HSE06": 1.77, "HISS": 2.27, "TASK": 1.73, "r²SCAN": 1.24}, "+1/0, which are never the lowest together in HSE06": {"HSE06": 3.39, "HISS": 3.92, "TASK": 2.81, "r²SCAN": 2.69}, "+1/−1": {"HSE06": 3.07, "HISS": 3.59, "TASK": 2.55, "r²SCAN": 2.44}, "0/−1, which are never the lowest together in HSE06": {"HSE06": 2.76, "HISS": 3.26, "TASK": 2.28, "r²SCAN": 2.19}, "−1/−2": {"HSE06": 4.36, "HISS": 5.05, "TASK": 4.16}, "−2/−3": {"HSE06": 4.41, "HISS": 4.82, "TASK": 3.96}}, "passivated": {"+4/+3, which are never the lowest together in HSE06": {"HSE06": 2.33, "HISS": 2.92, "TASK": 2.2, "r²SCAN": 1.62}, "+4/+2": {"HSE06": 1.62, "HISS": 2.13, "TASK": 1.33, "r²SCAN": 1.01}, "+3/+2, which are never the lowest together in HSE06": {"HSE06": 0.91, "HISS": 1.34, "TASK": 0.46, "r²SCAN": 0.4}, "+2/+1, which are never the lowest together in HSE06": {"HSE06": 3.41, "HISS": 3.75, "TASK": 2.71, "r²SCAN": 2.96}, "+2/0": {"HSE06": 2.64, "HISS": 3.02, "TASK": 2.08, "r²SCAN": 2.0}, "+1/0, which are never the lowest together in HSE06": {"HSE06": 1.87, "HISS": 2.29, "TASK": 1.45, "r²SCAN": 1.03}, "0/−1": {"HSE06": 3.65, "HISS": 4.23, "TASK": 3.06, "r²SCAN": 2.95}, "−1/−2": {"HSE06": 3.85, "HISS": 4.25, "TASK": 3.5, "r²SCAN": 3.28}}}, "agreement_of_the_functionals": {"spread_of_the_binding_energy_at_mid-gap": "0.17 eV, or 8% of HSE06's binding energy", "all_give_the_reaction_with_the_elements_one_sign": true}, "bare_at_mid-gap_in_HSE06": [{"charge": "+3", "net_spin_moment_mu_B": 0, "atoms": [{"atom": "Ga140", "bonds_angstrom": {"N126": 1.872, "O155": 1.89, "N127": 1.904, "O152": 1.98}, "bond_angles_degrees": [100.4, 106.8, 109.3, 110.7, 112.8, 116.0], "iao_charge": 0.98, "iao_charge_in_the_clean_stack": 0.93}, {"atom": "Ga137", "bonds_angstrom": {"O217": 1.875, "N123": 1.884, "N121": 1.888, "O152": 1.976}, "bond_angles_degrees": [99.6, 103.9, 107.6, 111.2, 112.3, 119.8], "iao_charge": 0.98, "iao_charge_in_the_clean_stack": 0.92}, {"atom": "Ga107", "bonds_angstrom": {"N98": 1.897, "N95": 1.904, "N92": 1.91, "O152": 2.09}, "bond_angles_degrees": [103.9, 104.5, 105.0, 113.5, 113.9, 114.6], "iao_charge": 0.9, "iao_charge_in_the_clean_stack": 0.85}, {"atom": "Ga143", "bonds_angstrom": {"O158": 1.852, "N129": 1.919, "N125": 1.936, "O152": 2.077}, "bond_angles_degrees": [94.5, 104.9, 105.8, 111.0, 115.4, 121.8], "iao_charge": 1.02, "iao_charge_in_the_clean_stack": 0.95}, {"atom": "O152", "bonds_angstrom": {"Ga137": 1.976, "Ga140": 1.98, "Ga143": 2.077, "Ga107": 2.09}, "bond_angles_degrees": [103.5, 105.5, 109.7, 110.4, 112.6, 115.0], "iao_charge": -0.7, "iao_charge_in_the_clean_stack": -0.84}, {"atom": "Al189", "bonds_angstrom": {"O155": 1.759, "O217": 1.767, "O267": 1.796, "O156": 1.883}, "bond_angles_degrees": [82.1, 95.1, 99.1, 112.6, 115.9, 130.7], "iao_charge": 1.39, "iao_charge_in_the_clean_stack": 1.34}, {"atom": "Al195", "bonds_angstrom": {"O163": 1.794, "O151": 1.797, "O182": 1.824, "O217": 1.825}, "bond_angles_degrees": [89.7, 98.2, 99.4, 102.2, 128.7, 145.0], "iao_charge": 1.39, "iao_charge_in_the_clean_stack": 1.35}, {"atom": "O154", "bonds_angstrom": {"Si238": 1.575, "Ga139": 1.823}, "bond_angles_degrees": [144.5], "iao_charge": -0.86, "iao_charge_in_the_clean_stack": -0.85}], "distances_across_the_defect_angstrom": {"Ga137–Ga107": 3.19, "Ga140–Ga107": 3.24, "Ga137–Ga143": 3.31, "Ga140–Ga143": 3.33, "Ga140–Ga137": 3.34, "Ga107–Ga143": 3.47}, "new_bonds_angstrom": {"Ga107–O152": 2.09, "Ga137–O217": 1.88, "Ga140–O152": 1.98, "Ga143–O152": 2.08, "Al176–O226": 2.03, "O182–Si258": 1.73, "Al195–O217": 1.82, "O198–Al246": 2.06, "O219–Al232": 1.94, "O266–Al271": 1.99}, "broken_bonds_angstrom": {"O152–Al189": 3.29, "O152–Al195": 4.3, "O154–Al235": 2.61, "Al178–O219": 2.97, "O183–Al234": 2.62, "Al184–O251": 2.62, "O217–Si258": 3.21, "O240–Al271": 3.33}, "largest_move_of_a_host_atom_angstrom": {"within 5 Å": 3.0, "beyond": 1.0}, "included_correction_for_periodic_images_eV": 1.25}], "passivated_in_HSE06": [{"charge": "+4", "net_spin_moment_mu_B": 0, "atoms": [{"atom": "H276", "bonds_angstrom": {"O162": 0.987}, "iao_charge": 0.41}, {"atom": "O152", "bonds_angstrom": {"Ga140": 1.973, "Ga137": 1.978, "Ga143": 2.054, "Ga107": 2.112}, "bond_angles_degrees": [102.7, 105.0, 109.8, 112.2, 112.3, 114.4], "iao_charge": -0.7, "iao_charge_in_the_clean_stack": -0.84}, {"atom": "Al189", "bonds_angstrom": {"O155": 1.763, "O217": 1.765, "O267": 1.79, "O156": 1.865}, "bond_angles_degrees": [82.8, 96.3, 102.0, 112.9, 117.6, 127.8], "iao_charge": 1.38, "iao_charge_in_the_clean_stack": 1.34}, {"atom": "Al195", "bonds_angstrom": {"O163": 1.794, "O151": 1.801, "O182": 1.829, "O217": 1.83}, "bond_angles_degrees": [87.9, 98.0, 100.4, 102.8, 127.6, 146.0], "iao_charge": 1.39, "iao_charge_in_the_clean_stack": 1.35}, {"atom": "O154", "bonds_angstrom": {"Si238": 1.576, "Ga139": 1.823}, "bond_angles_degrees": [142.5], "iao_charge": -0.86, "iao_charge_in_the_clean_stack": -0.85}, {"atom": "Al235", "bonds_angstrom": {"O157": 1.704, "O203": 1.778, "O153": 1.786, "O185": 1.842}, "bond_angles_degrees": [94.7, 103.9, 108.6, 112.5, 113.6, 120.5], "iao_charge": 1.34, "iao_charge_in_the_clean_stack": 1.32}, {"atom": "Al178", "bonds_angstrom": {"O218": 1.736, "O241": 1.776, "O216": 1.794, "O185": 1.837}, "bond_angles_degrees": [93.2, 102.5, 106.2, 111.8, 113.4, 128.6], "iao_charge": 1.39, "iao_charge_in_the_clean_stack": 1.35}, {"atom": "O219", "bonds_angstrom": {"Al261": 1.744, "Al232": 1.935, "Al222": 1.973}, "bond_angles_degrees": [90.2, 93.4, 139.6], "iao_charge": -0.91, "iao_charge_in_the_clean_stack": -0.91}], "new_bonds_angstrom": {"Ga107–O152": 2.11, "Ga137–O217": 1.88, "Ga140–O152": 1.97, "Ga143–O152": 2.05, "O162–H276": 0.99, "Al174–O251": 2.28, "Al176–O226": 2.05, "O182–Si258": 1.72, "Al195–O217": 1.83, "O198–Al246": 2.12, "O219–Al232": 1.94, "O266–Al271": 1.96}, "broken_bonds_angstrom": {"O152–Al189": 3.3, "O152–Al195": 4.29, "O154–Al235": 2.62, "Al178–O219": 3.0, "O183–Al234": 2.64, "Al184–O251": 2.64, "O217–Si258": 3.18, "O240–Al271": 3.32}, "largest_move_of_a_host_atom_angstrom": {"within 5 Å": 3.01, "beyond": 0.95}, "included_correction_for_periodic_images_eV": 2.14, "near_atoms_angstrom": {"N125": [-0.81, -0.24, -0.18], "Ga143": [0.94, 0.2, 0.47], "Ga110": [-0.79, -0.27, -2.25], "Ga136": [-2.22, 0.98, 0.35], "Ga139": [-1.25, -2.12, 0.19], "N129": [2.27, -1.02, -0.2], "O152": [1.45, 2.03, -0.33], "O158": [1.2, 0.68, 2.27], "N98": [0.97, 0.22, -2.87], "N121": [-1.69, 2.74, -0.32], "Ga137": [0.04, 3.35, 0.11], "N124": [0.13, -3.33, -0.38], "Ga114": [2.3, -1.05, -2.24], "Ga142": [1.86, -2.87, 0.39], "Ga107": [1.43, 2.01, -2.44], "O154": [-1.35, -2.61, 1.94], "O151": [-2.62, 1.43, 2.23], "O217": [0.13, 3.16, 1.98], "H276": [2.99, 0.21, 2.37], "Al195": [-1.47, 2.72, 2.74], "Ga140": [3.27, 2.58, 0.17], "Si238": [-1.36, -2.02, 3.41], "O157": [1.78, -3.23, 2.18], "O162": [3.92, -0.08, 2.19], "O182": [-0.53, 1.9, 4.08], "Al189": [1.74, 3.43, 2.65], "O155": [3.27, 2.79, 2.05], "Al235": [0.56, -3.96, 3.12], "O203": [-0.37, -3.0, 4.28], "O163": [-2.46, 4.14, 2.28], "O153": [-0.43, -5.1, 2.17], "O156": [2.06, 5.21, 2.19], "O267": [1.85, 4.07, 4.31], "Al232": [-0.97, 1.96, 5.94], "O185": [1.36, -5.02, 4.39], "O219": [-0.57, 3.86, 5.95], "Al222": [1.35, 3.46, 6.11], "O218": [-0.27, -4.41, 6.57], "O241": [2.12, -3.58, 6.94], "Al178": [1.33, -5.01, 6.23], "Al261": [-1.94, 4.25, 6.97], "O216": [1.72, 5.04, 6.92]}}, {"charge": "+3", "net_spin_moment_mu_B": 1, "atoms": [{"atom": "H276", "bonds_angstrom": {"O162": 1.081, "O158": 1.308}, "bond_angles_degrees": [176.3], "iao_charge": 0.38}, {"atom": "Ga140", "bonds_angstrom": {"N127": 1.928, "N126": 1.93, "O155": 2.067}, "bond_angles_degrees": [105.9, 108.8, 109.7], "iao_charge": 0.69, "iao_charge_in_the_clean_stack": 0.93}, {"atom": "O155", "bonds_angstrom": {"Ga137": 1.979, "Ga143": 2.031, "Ga140": 2.067, "Ga107": 2.083}, "bond_angles_degrees": [105.1, 107.9, 108.0, 109.1, 111.7, 114.8], "iao_charge": -0.7, "iao_charge_in_the_clean_stack": -0.84}, {"atom": "Al189", "bonds_angstrom": {"O217": 1.701, "O152": 1.788, "O267": 1.811, "O156": 1.897}, "bond_angles_degrees": [79.7, 92.7, 95.5, 101.3, 132.0, 162.5], "iao_charge": 1.32, "iao_charge_in_the_clean_stack": 1.34}, {"atom": "Al192", "bonds_angstrom": {"O197": 1.71, "O160": 1.808, "O159": 1.853, "O249": 1.987, "O270": 2.107}, "iao_charge": 1.34, "iao_charge_in_the_clean_stack": 1.37}, {"atom": "Al184", "bonds_angstrom": {"O191": 1.769, "O207": 1.8, "O188": 1.858, "N10": 1.865}, "bond_angles_degrees": [101.3, 105.1, 108.0, 109.1, 110.7, 122.0], "iao_charge": 1.27, "iao_charge_in_the_clean_stack": 1.26}, {"atom": "O251", "bonds_angstrom": {"Si169": 1.673, "Al230": 1.818}, "bond_angles_degrees": [133.5], "iao_charge": -0.9, "iao_charge_in_the_clean_stack": -0.9}], "new_bonds_angstrom": {"Ga107–O155": 2.08, "Ga137–O155": 1.98, "Ga143–O155": 2.03, "O158–H276": 1.31, "O162–H276": 1.08, "Al192–O249": 1.99, "Al192–O270": 2.11}, "broken_bonds_angstrom": {"O155–Al189": 3.62, "O155–Al192": 6.15, "Al184–O251": 2.46}, "largest_move_of_a_host_atom_angstrom": {"within 5 Å": 3.21, "beyond": 1.32}, "hirshfeld_spins": {"Ga140": 0.43, "Al189": 0.13, "N127": 0.09, "O155": 0.07}, "hyperfine_couplings_MHz": [{"atom": "Ga140", "isotope": "Ga-69", "isotropic": 2218.9, "principal_values": [2125.9, 2127.7, 2403.2]}, {"atom": "O155", "isotope": "O-17", "isotropic": -67.4, "principal_values": [-87.6, -57.3, -57.1]}, {"atom": "Al189", "isotope": "Al-27", "isotropic": 53.0, "principal_values": [46.6, 46.8, 65.5]}, {"atom": "N127", "isotope": "N-14", "isotropic": 26.1, "principal_values": [21.1, 21.3, 36.0]}], "localised_orbitals": [{"eV": -0.1, "spin": "up", "filling": 1.0, "share_on_the_near_atoms": 0.6, "largest_shares": {"Ga140": 0.39, "N127": 0.1, "Al189": 0.1, "O155": 0.07}}, {"eV": 1.94, "spin": "down", "filling": 0.0, "share_on_the_near_atoms": 0.57, "largest_shares": {"Ga140": 0.37, "Al189": 0.1, "N127": 0.08, "O155": 0.07}}], "included_correction_for_periodic_images_eV": 1.06}, {"charge": "+2", "net_spin_moment_mu_B": 0, "atoms": [{"atom": "H276", "bonds_angstrom": {"O158": 1.089, "O162": 1.3}, "bond_angles_degrees": [177.5], "iao_charge": 0.38}, {"atom": "O155", "bonds_angstrom": {"Ga137": 1.948, "Ga143": 1.959, "Ga107": 1.994, "Ga140": 2.297}, "bond_angles_degrees": [101.0, 103.3, 108.0, 113.7, 113.7, 116.5], "iao_charge": -0.71, "iao_charge_in_the_clean_stack": -0.84}, {"atom": "Al189", "bonds_angstrom": {"O217": 1.755, "O152": 1.852, "O267": 1.888, "O156": 2.011, "Ga140": 2.711}, "iao_charge": 1.13, "iao_charge_in_the_clean_stack": 1.34}, {"atom": "Al192", "bonds_angstrom": {"O197": 1.708, "O160": 1.807, "O159": 1.84, "O249": 1.976, "O270": 2.118}, "iao_charge": 1.34, "iao_charge_in_the_clean_stack": 1.37}], "new_bonds_angstrom": {"Ga107–O155": 1.99, "Ga137–O155": 1.95, "Ga140–Al189": 2.71, "Ga143–O155": 1.96, "O158–H276": 1.09, "O162–H276": 1.3, "Al192–O249": 1.98, "Al192–O270": 2.12}, "broken_bonds_angstrom": {"O155–Al189": 3.49, "O155–Al192": 6.26}, "largest_move_of_a_host_atom_angstrom": {"within 5 Å": 3.31, "beyond": 1.33}, "localised_orbitals": [{"eV": -0.04, "spin": "both", "filling": 1.0, "share_on_the_near_atoms": 0.46, "largest_shares": {"Ga140": 0.34, "Al189": 0.17, "N127": 0.11, "N126": 0.05}}], "included_correction_for_periodic_images_eV": 0.49}, {"charge": "+1", "net_spin_moment_mu_B": 1, "atoms": [{"atom": "H276", "bonds_angstrom": {"N125": 1.018}, "iao_charge": 0.28}, {"atom": "Ga143", "bonds_angstrom": {"O158": 1.786, "N129": 1.973, "O162": 2.008, "Ga140": 2.762}, "bond_angles_degrees": [82.2, 88.8, 90.8, 101.9, 110.5, 146.4], "iao_charge": 0.74, "iao_charge_in_the_clean_stack": 0.95}, {"atom": "N125", "bonds_angstrom": {"H276": 1.018, "Ga136": 1.949, "Ga139": 1.95, "Ga110": 1.998}, "bond_angles_degrees": [104.5, 106.8, 106.9, 108.2, 111.5, 118.0], "iao_charge": -0.81, "iao_charge_in_the_clean_stack": -0.85}], "new_bonds_angstrom": {"N125–H276": 1.02, "Ga140–Ga143": 2.76, "Ga143–O162": 2.01}, "broken_bonds_angstrom": {"N125–Ga143": 3.5}, "largest_move_of_a_host_atom_angstrom": {"within 5 Å": 1.4, "beyond": 0.29}, "hirshfeld_spins": {"Ga143": 0.33, "Ga107": 0.1, "N129": 0.09, "Ga137": 0.08}, "hyperfine_couplings_MHz": [{"atom": "Ga143", "isotope": "Ga-69", "isotropic": 2495.6, "principal_values": [2416.6, 2422.6, 2647.5]}, {"atom": "Ga107", "isotope": "Ga-69", "isotropic": 363.6, "principal_values": [333.9, 335.5, 421.4]}, {"atom": "Ga137", "isotope": "Ga-69", "isotropic": 342.7, "principal_values": [321.9, 323.6, 382.7]}, {"atom": "Ga140", "isotope": "Ga-69", "isotropic": -206.1, "principal_values": [-232.0, -211.4, -175.0]}], "localised_orbitals": [{"eV": -0.25, "spin": "down", "filling": 1.0, "share_on_the_near_atoms": 0.38, "largest_shares": {"Ga140": 0.15, "Ga137": 0.11, "Ga107": 0.07, "N127": 0.05}}, {"eV": 1.05, "spin": "up", "filling": 1.0, "share_on_the_near_atoms": 0.65, "largest_shares": {"Ga143": 0.26, "Ga107": 0.11, "Ga137": 0.09, "N129": 0.07}}, {"eV": 2.43, "spin": "down", "filling": 0.0, "share_on_the_near_atoms": 0.64, "largest_shares": {"Ga143": 0.27, "Ga107": 0.1, "Ga137": 0.08, "Ga140": 0.08}}], "included_correction_for_periodic_images_eV": 0.13}, {"charge": "0", "net_spin_moment_mu_B": 0, "atoms": [{"atom": "H276", "bonds_angstrom": {"N125": 1.018}, "iao_charge": 0.28}, {"atom": "N125", "bonds_angstrom": {"H276": 1.018, "Ga136": 1.947, "Ga139": 1.949, "Ga110": 1.996}, "bond_angles_degrees": [104.1, 106.3, 107.4, 109.1, 110.8, 118.2], "iao_charge": -0.81, "iao_charge_in_the_clean_stack": -0.85}, {"atom": "Ga143", "bonds_angstrom": {"O158": 1.804, "N129": 2.028, "O162": 2.11, "Ga140": 2.473}, "bond_angles_degrees": [82.8, 85.2, 88.1, 104.0, 107.3, 146.0], "iao_charge": 0.63, "iao_charge_in_the_clean_stack": 0.95}], "new_bonds_angstrom": {"Ga107–Ga137": 2.64, "N125–H276": 1.02, "Ga140–Ga143": 2.47, "Ga143–O162": 2.11}, "broken_bonds_angstrom": {"N125–Ga143": 3.51}, "largest_move_of_a_host_atom_angstrom": {"within 5 Å": 1.39, "beyond": 0.24}, "localised_orbitals": [{"eV": 1.44, "spin": "both", "filling": 1.0, "share_on_the_near_atoms": 0.59, "largest_shares": {"Ga143": 0.19, "Ga107": 0.13, "Ga137": 0.12, "Ga140": 0.08}}], "included_correction_for_periodic_images_eV": 0.0}, {"charge": "−1", "net_spin_moment_mu_B": 1, "atoms": [{"atom": "H276", "bonds_angstrom": {"Ga143": 1.615, "Ga140": 1.887}, "bond_angles_degrees": [148.2], "iao_charge": -0.13}], "new_bonds_angstrom": {"Ga107–Ga137": 2.58, "Ga140–H276": 1.89, "Ga143–H276": 1.61}, "largest_move_of_a_host_atom_angstrom": {"within 5 Å": 0.73, "beyond": 0.17}, "hirshfeld_spins": {"Ga140": 0.24, "Ga143": 0.12, "Ga137": 0.09, "N127": 0.05}, "hyperfine_couplings_MHz": [{"atom": "Ga140", "isotope": "Ga-69", "isotropic": 2359.7, "principal_values": [2300.2, 2301.7, 2477.3]}, {"atom": "Ga143", "isotope": "Ga-69", "isotropic": 1031.6, "principal_values": [1002.4, 1006.4, 1085.9]}, {"atom": "Ga107", "isotope": "Ga-69", "isotropic": 156.6, "principal_values": [140.4, 147.4, 182.1]}, {"atom": "H276", "isotope": "H-1", "isotropic": -50.4, "principal_values": [-64.7, -61.6, -24.9]}], "localised_orbitals": [{"eV": 1.19, "spin": "up", "filling": 1.0, "share_on_the_near_atoms": 0.61, "largest_shares": {"Ga107": 0.18, "Ga137": 0.16, "H276": 0.12, "N92": 0.08}}, {"eV": 1.34, "spin": "down", "filling": 1.0, "share_on_the_near_atoms": 0.61, "largest_shares": {"Ga107": 0.2, "Ga137": 0.17, "H276": 0.11, "N92": 0.08}}, {"eV": 3.3, "spin": "up", "filling": 1.0, "share_on_the_near_atoms": 0.75, "largest_shares": {"Ga140": 0.2, "H276": 0.11, "Ga143": 0.08, "Ga137": 0.07}}], "included_correction_for_periodic_images_eV": 0.1}, {"charge": "−2", "net_spin_moment_mu_B": 0, "atoms": [{"atom": "H276", "bonds_angstrom": {"Ga143": 1.571}, "iao_charge": -0.14}, {"atom": "N125", "bonds_angstrom": {"Ga139": 1.836, "Ga110": 1.854, "Ga136": 1.856}, "bond_angles_degrees": [113.2, 113.9, 120.2], "iao_charge": -0.94, "iao_charge_in_the_clean_stack": -0.85}, {"atom": "Ga143", "bonds_angstrom": {"H276": 1.571, "O158": 1.89, "N129": 2.014, "Ga140": 2.509}, "bond_angles_degrees": [96.2, 102.9, 104.5, 108.1, 114.3, 130.7], "iao_charge": 0.52, "iao_charge_in_the_clean_stack": 0.95}], "new_bonds_angstrom": {"Ga107–Ga137": 2.59, "Ga140–Ga143": 2.51, "Ga143–H276": 1.57}, "broken_bonds_angstrom": {"N125–Ga143": 3.1}, "largest_move_of_a_host_atom_angstrom": {"within 5 Å": 0.8, "beyond": 0.25}, "localised_orbitals": [{"eV": 1.72, "spin": "both", "filling": 1.0, "share_on_the_near_atoms": 0.68, "largest_shares": {"N125": 0.4, "H276": 0.11, "Ga107": 0.07}}, {"eV": 2.68, "spin": "both", "filling": 1.0, "share_on_the_near_atoms": 0.62, "largest_shares": {"Ga140": 0.17, "Ga143": 0.13, "Ga107": 0.08, "Ga137": 0.08}}], "included_correction_for_periodic_images_eV": 0.44}], "hydrogen's_vibrations_in_r²SCAN": {"charge": "+4", "stretches_with_only_that_bond's_atoms_moving_per_cm": [{"bond": "O162–H276", "length_angstrom": 0.992, "with_H": {"harmonic": 3245, "anharmonic_fundamental": 2923}, "with_D": {"harmonic": 2363, "anharmonic_fundamental": 2195}}], "harmonic_modes_of_its_H_with_all_other_atoms_held_per_cm": [613, 1270, 3148], "their_zero_point_energy_eV": {"H": 0.312, "D": 0.221}}, "higher_forms_with_the_passivant": {"charge +4": {"HSE06": [{"eV_higher": 0.13, "net_spin_moment_mu_B": 0, "new_bonds_angstrom": {"Ga107–O152": 2.14, "Ga137–O217": 1.86, "Ga140–O152": 1.97, "Ga143–O152": 2.03, "O158–Al189": 2.18, "O162–H276": 0.98, "Al174–O251": 2.27, "Al176–O226": 2.05, "O182–Si258": 1.71, "Al195–O217": 1.81, "O198–Al246": 2.12, "O219–Al232": 1.94, "O266–Al271": 1.96}, "broken_bonds_angstrom": {"O152–Al189": 3.13, "O152–Al195": 4.31, "O154–Al235": 2.73, "Al178–O219": 2.97, "O183–Al234": 2.65, "Al184–O251": 2.64, "O217–Si258": 3.22, "O240–Al271": 3.3}}], "r²SCAN": [{"eV_higher": 0.08, "net_spin_moment_mu_B": 0, "new_bonds_angstrom": {"Ga107–O152": 2.14, "Ga137–O217": 1.86, "Ga140–O152": 1.97, "Ga143–O152": 2.02, "O158–Al189": 2.11, "O162–H276": 0.99, "Al174–O251": 2.24, "Al176–O226": 2.05, "O182–Si258": 1.71, "Al195–O217": 1.81, "O198–Al246": 2.11, "O219–Al232": 1.95, "O266–Al271": 1.96}, "broken_bonds_angstrom": {"O152–Al189": 3.11, "O152–Al195": 4.33, "O154–Al235": 2.74, "Al178–O219": 2.95, "O183–Al234": 2.68, "Al184–O251": 2.66, "O217–Si258": 3.22, "O240–Al271": 3.29}}, {"eV_higher": 0.31, "net_spin_moment_mu_B": 0, "new_bonds_angstrom": {"Ga107–O152": 2.14, "Ga137–O217": 1.89, "Ga140–O152": 1.99, "Ga143–O152": 2.01, "O158–H276": 1.02, "Al174–O251": 2.25, "Al176–O226": 2.04, "O182–Si258": 1.69, "Al195–O217": 1.84, "O198–Al246": 2.13, "O219–Al232": 1.93, "O266–Al271": 1.96}, "broken_bonds_angstrom": {"O152–Al189": 3.33, "O152–Al195": 4.3, "O154–Al235": 2.62, "Al178–O219": 3.0, "O183–Al234": 2.68, "Al184–O251": 2.67, "O217–Si258": 3.2, "O240–Al271": 3.28}}, {"eV_higher": 0.86, "net_spin_moment_mu_B": 0, "new_bonds_angstrom": {"Ga107–O152": 2.21, "Ga137–O217": 2.06, "Ga140–O152": 2.01, "Ga143–O152": 2.0, "O158–Al189": 1.96, "Al174–O251": 2.29, "Al176–O226": 2.06, "O182–Si258": 1.71, "Al195–O217": 2.04, "O198–Al246": 2.15, "O217–H276": 1.0, "O219–Al232": 1.95, "O266–Al271": 1.98}, "broken_bonds_angstrom": {"O152–Al189": 3.11, "O152–Al195": 4.55, "O154–Al235": 2.61, "Al178–O219": 2.94, "O183–Al234": 2.67, "Al184–O251": 2.66, "O217–Si258": 3.32, "O240–Al271": 3.31}}, {"eV_higher": 1.14, "net_spin_moment_mu_B": 0, "new_bonds_angstrom": {"Ga137–O155": 2.0, "Ga143–O155": 2.03, "O158–H276": 1.1, "O162–H276": 1.29, "Al192–O249": 1.99, "Al192–O270": 2.16}, "broken_bonds_angstrom": {"O155–Al189": 3.57, "O155–Al192": 6.0, "Al184–O251": 2.57}}, {"eV_higher": 2.36, "net_spin_moment_mu_B": 0, "new_bonds_angstrom": {"Ga137–O217": 1.89, "Ga140–O152": 1.98, "O152–H276": 1.01, "Al174–O251": 2.24, "Al176–O226": 2.04, "O182–Si258": 1.71, "Al195–O217": 1.84, "O198–Al246": 2.07, "O219–Al232": 1.95, "O266–Al271": 1.98}, "broken_bonds_angstrom": {"O152–Al189": 3.01, "O152–Al195": 4.06, "O154–Al235": 2.59, "Al178–O219": 2.95, "O183–Al234": 2.65, "Al184–O251": 2.65, "O217–Si258": 3.22, "O240–Al271": 3.34}}]}, "charge +2": {"r²SCAN": [{"eV_higher": 1.06, "net_spin_moment_mu_B": 0, "new_bonds_angstrom": {"Ga107–O155": 2.01, "N126–H276": 1.02, "Ga137–O155": 1.94, "Ga140–Al189": 2.54, "Ga143–O155": 2.0, "Al192–O249": 1.98, "Al192–O270": 2.05}, "broken_bonds_angstrom": {"N126–Ga140": 2.87, "Ga140–O155": 2.48, "O155–Al189": 3.62, "O155–Al192": 6.2, "Al184–O251": 2.46}}, {"eV_higher": 1.14, "net_spin_moment_mu_B": 0, "new_bonds_angstrom": {"Ga107–H276": 1.63, "Ga137–O155": 2.0, "Ga140–H276": 1.84, "Al192–O249": 1.99, "Al192–O270": 2.07}, "broken_bonds_angstrom": {"O155–Al192": 4.92}}, {"eV_higher": 1.3, "net_spin_moment_mu_B": 0, "new_bonds_angstrom": {"Ga137–H276": 1.88, "Ga140–H276": 1.81, "Ga143–O154": 2.16}, "broken_bonds_angstrom": {"O154–Al235": 2.74, "O219–Al222": 2.58}}, {"eV_higher": 1.44, "net_spin_moment_mu_B": 0, "new_bonds_angstrom": {"Ga107–Ga137": 2.65, "N127–H276": 1.02, "Ga140–O158": 1.98, "Ga140–O162": 1.88, "Ga143–O154": 2.16}, "broken_bonds_angstrom": {"N127–Ga140": 3.52, "O154–Al235": 2.71, "O219–Al222": 2.49}}, {"eV_higher": 1.47, "net_spin_moment_mu_B": 0, "new_bonds_angstrom": {"Ga107–O155": 2.03, "Ga137–O155": 1.9, "Ga140–Al189": 2.63, "Ga143–O155": 2.03, "O152–H276": 0.99, "Al192–O249": 1.98, "Al192–O270": 2.11}, "broken_bonds_angstrom": {"O155–Al189": 3.51, "O155–Al192": 6.22, "Al184–O251": 2.52}}, {"eV_higher": 1.97, "net_spin_moment_mu_B": 0, "new_bonds_angstrom": {"Ga107–O155": 1.99, "Ga137–O155": 1.96, "Ga140–Al189": 2.68, "Ga143–O154": 2.11, "O155–H276": 0.98, "Al192–O249": 1.98, "Al192–O270": 2.1}, "broken_bonds_angstrom": {"Ga140–O155": 2.44, "O154–Al235": 2.75, "O155–Al189": 3.57, "O155–Al192": 6.45}}]}, "charge +1": {"HSE06": [{"eV_higher": 0.31, "net_spin_moment_mu_B": 1, "new_bonds_angstrom": {"Ga140–H276": 1.76, "Ga143–H276": 1.8}}], "r²SCAN": [{"eV_higher": 0.1, "net_spin_moment_mu_B": 1, "new_bonds_angstrom": {"Ga107–H276": 1.78, "Ga137–H276": 1.75}}, {"eV_higher": 0.36, "net_spin_moment_mu_B": 1, "new_bonds_angstrom": {"Ga107–H276": 1.62, "Ga137–O155": 2.06, "Ga140–H276": 1.82, "Al192–O249": 2.0, "Al192–O270": 2.07}, "broken_bonds_angstrom": {"O155–Al192": 4.64}}]}, "charge 0": {"HSE06": [{"eV_higher": 0.06, "net_spin_moment_mu_B": 0, "new_bonds_angstrom": {"Ga107–Ga137": 2.71, "Ga140–H276": 1.86, "Ga143–H276": 1.62}}], "r²SCAN": [{"eV_higher": 0.29, "net_spin_moment_mu_B": 0, "new_bonds_angstrom": {"Ga107–H276": 1.7, "Ga137–H276": 1.7, "Ga140–Ga143": 2.65}}, {"eV_higher": 1.04, "net_spin_moment_mu_B": 0, "new_bonds_angstrom": {"Ga107–H276": 1.58, "Ga137–Al195": 2.55, "Ga140–O152": 1.92}, "broken_bonds_angstrom": {"O152–Al195": 3.68, "O219–Al222": 2.55}}]}, "charge −2": {"HSE06": [{"eV_higher": 0.07, "net_spin_moment_mu_B": 0, "new_bonds_angstrom": {"Ga107–Ga137": 2.47, "N123–H276": 1.02, "Ga137–Ga140": 2.38, "Ga137–Ga143": 2.3}, "broken_bonds_angstrom": {"N121–Ga137": 2.74, "N123–Ga137": 3.09}}], "r²SCAN": [{"eV_higher": 0.08, "net_spin_moment_mu_B": 0, "new_bonds_angstrom": {"Ga107–Ga137": 2.45, "N123–H276": 1.02, "Ga137–Ga140": 2.36, "Ga137–Ga143": 2.29}, "broken_bonds_angstrom": {"N121–Ga137": 2.75, "N123–Ga137": 3.1}}, {"eV_higher": 0.13, "net_spin_moment_mu_B": 0, "new_bonds_angstrom": {"Ga107–Ga137": 2.54, "Ga137–Ga140": 2.65, "Ga143–H276": 1.57}}, {"eV_higher": 0.22, "net_spin_moment_mu_B": 0, "new_bonds_angstrom": {"Ga107–Ga137": 2.63, "Ga137–H276": 1.72, "Ga140–Ga143": 2.62, "Ga140–H276": 1.7, "Al189–H276": 1.93}}, {"eV_higher": 0.37, "net_spin_moment_mu_B": 0, "new_bonds_angstrom": {"Ga107–Ga137": 2.44, "N121–H276": 1.02, "Ga137–Ga140": 2.31, "Ga137–Ga143": 2.32}, "broken_bonds_angstrom": {"N121–Ga137": 2.99, "N123–Ga137": 2.93}}, {"eV_higher": 0.41, "net_spin_moment_mu_B": 0, "new_bonds_angstrom": {"Ga107–Ga137": 2.76, "Ga107–H276": 1.65, "Ga140–Ga143": 2.58, "Ga140–H276": 1.93}}, {"eV_higher": 0.72, "net_spin_moment_mu_B": 0, "new_bonds_angstrom": {"Ga107–Ga137": 2.38, "Ga137–Ga140": 2.4, "Ga137–Ga143": 2.37, "O152–H276": 0.98}, "broken_bonds_angstrom": {"N121–Ga137": 2.48, "N123–Ga137": 2.73, "Ga137–O152": 2.54}}]}}, "charges_tried_and_not_held_with_the_passivant": {"r²SCAN": {"−3": "an electron lay in the stack's own empty states, wholly or in part", "−4": "an electron lay in the stack's own empty states, wholly or in part"}}, "run_times": ["r²SCAN relaxation in our DFT code, 126 runs (274 to 276 atoms): 78 to 2,020 s each on 16 vCPUs (AMD EPYC, AMD EPYC 9755, AMD EPYC 9R45, Intel Xeon, Intel Xeon 6975P-C, Intel Xeon Platinum 8259CL, Intel Xeon Platinum 8488C).", "search of the defect's forms with the learned potential PET-MAD, 6 runs (274 to 276 atoms): 178 to 590 s each on 16 vCPUs (AMD EPYC, Intel Xeon).", "r²SCAN single point with a search for lower states in our DFT code, 20 runs (274 to 276 atoms): 134 to 938 s each on 16 vCPUs (AMD EPYC, AMD EPYC 9755, Intel Xeon).", "r²SCAN rough single points on the proposed forms in our DFT code, 20 runs (274 to 276 atoms): 97 to 356 s each on 16 vCPUs (AMD EPYC, AMD EPYC 9755, Intel Xeon, Intel Xeon 6975P-C).", "relaxations with a learned potential, and not DFT, 29 runs (274 to 276 atoms): 8 to 19 s each on one shared H100.", "HSE06 relaxation in our DFT code, 4 runs (275 to 276 atoms): 321 to 426 s each on 16 vCPUs (AMD EPYC).", "HSE06 single point with a search for lower states in our DFT code (275 atoms): 43 s on one H200.", "HSE06 relaxation in our DFT code, 20 runs (274 to 275 atoms): 18 to 41 s each on one H100.", "HSE06 single point with a search for lower states in our DFT code, 10 runs (274 to 276 atoms): 679 to 2,509 s each on 32 vCPUs (AMD EPYC, Intel Xeon).", "r²SCAN relaxation in our DFT code, 12 runs (274 to 275 atoms): 12 to 25 s each on one H100.", "r²SCAN single point with a search for lower states in our DFT code, 4 runs (274 to 275 atoms): 13 to 20 s each on one H100.", "HSE06 single point with a search for lower states in our DFT code, 7 runs (275 atoms): 39 to 66 s each on one H100.", "HISS single point with a search for lower states in our DFT code, 7 runs (274 atoms): 843 to 1,875 s each on 32 vCPUs (AMD EPYC, AMD EPYC 9755, Intel Xeon).", "HISS single point with a search for lower states in our DFT code, 8 runs (275 atoms): 53 to 75 s each on one H100.", "TASK single point with a search for lower states in our DFT code, 8 runs (274 to 275 atoms): 131 to 837 s each on 16 vCPUs (AMD EPYC, Intel Xeon).", "TASK single point with a search for lower states in our DFT code, 7 runs (275 atoms): 13 to 22 s each on one H100.", "r²SCAN displacements of hydrogen in our DFT code (275 atoms): 1,053 s on 16 vCPUs (Intel Xeon).", "HSE06 relaxation in our DFT code (276 atoms): 739 s on 32 vCPUs (Intel Xeon)."]}